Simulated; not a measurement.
{"formula": "C16H16ClNO2", "space_group": "P-1", "property": "relaxed structure and formation energy", "method": {"name": "r²SCAN+rVV10", "program": "dft", "known_error": "On molecular and organic crystals with hydrogen in our tests, none with a Hubbard U, it put 14 formation energies 0.1 eV per atom below their measured enthalpies, and made volumes 5% too small, on average. Its competing phases and elements may have used any of our builds. Put on one zero, their energies agreed within 0.13 meV per atom in nine of ten, but about one magnetic run in fifty ended in another state."}, "notes": ["The hull is built from a list of measured and predicted phases of these elements, in the same method. Most of those were relaxed by a learned potential and then loosely by DFT, which in a few left the potential's cell as it was.", "The formation energy leaves out zero-point energy, which matters with so much hydrogen.", "The cohesive energy is relative to free atoms, and not to free molecules.", "An organic compound can lie far above the hull and still keep, since its bonds change only over high barriers.", "The groups are judged by their atoms' distances, and leave out bonds to metals.", "A label such as C1 counts that element's sites, in the structure's order.", "The formation energy is relative to graphite, H₂ molecules, O₂ molecules, N₂ molecules and Cl₂ molecules.", "Our list of phases has no other structure of this formula, so none was compared.", "In a crystal of molecules, the gap in r²SCAN+rVV10 was typically 35 to 45% narrower than by G₀W₀ in our tests."], "values": {"formation_energy_eV_per_atom": -0.141, "energy_above_hull_meV_per_atom": 226, "cohesive_energy_eV_per_atom": 4.93, "band_gap_eV": 2.81, "gap_is_direct": true, "least_direct_gap_eV": 2.81, "density_g_per_cm3": 1.45, "volume_Å3_per_atom": 9.24, "magnetic_order": "none", "covalent_groups_of_non_metals_per_formula_unit": {"C16H16ClNO2": 1}, "dimensions_of_bonding": 0, "is_polar": false, "nearest_neighbours_Å": {"H–O": 1.03, "C–H": 1.08, "C–N": 1.28, "C–O": 1.34, "C–C": 1.38, "C–Cl": 1.74}, "neighbours": {"C1 and C16": "1 O at 1.34 to 1.36 Å and 2 C at 1.39 to 1.42 Å", "C2, C4, C5, C7, C9, C13 and C15": "1 H at 1.08 to 1.09 Å and 2 C at 1.38 to 1.40 Å (C–C–C 119 to 122°)", "C3": "2 C at 1.38 and 1.40 Å (121° apart) and 1 Cl at 1.74 Å", "C6 and C12": "3 C at 1.39 to 1.51 Å", "C8": "2 H at 1.09 and 1.10 Å (106° apart) and 2 C at 1.51 and 1.52 Å (C–C–C 116°)", "C10": "3 H at 1.09 Å and 1 O at 1.42 Å", "C11": "1 H at 1.10 Å, 1 N at 1.28 Å and 1 C at 1.45 Å (N–C–C 120°)", "C14": "2 H at 1.09 and 1.10 Å (109° apart), 1 N at 1.45 Å and 1 C at 1.52 Å (N–C–C 109°)", "H1": "1 O at 1.03 Å, facing 1 N at 1.58 Å (O–H···N 151°)", "H2, H3, H4, H5, H6, H7, H8, H9, H10, H11, H12, H13, H14, H15 and H16": "1 C at 1.08 to 1.10 Å", "O1": "1 H at 1.03 Å and 1 C at 1.34 Å", "O2": "2 C at 1.36 and 1.42 Å (118° apart)", "N": "2 C at 1.28 and 1.45 Å (121° apart)", "Cl": "1 C at 1.74 Å"}, "lowest_mixture_of_other_formulas": [{"formula": "C", "share_of_atoms": 0.389}, {"formula": "CH4", "space_group": "I-43m", "share_of_atoms": 0.278, "formation_energy_eV_per_atom": -0.258, "structure_is_from": "the Materials Project"}, {"formula": "H2O", "space_group": "R-3", "share_of_atoms": 0.167, "formation_energy_eV_per_atom": -1.067, "structure_is_from": "the Materials Project"}, {"formula": "NH4Cl", "space_group": "P-43m", "share_of_atoms": 0.167, "formation_energy_eV_per_atom": -0.706, "structure_is_from": "the Materials Project"}], "energy_above_that_mixture_meV_per_atom": 226}, "structure": {"cell": {"a": 5.693, "b": 7.515, "c": 15.758, "alpha": 81.88, "beta": 89.79, "gamma": 85.74}, "sites": [["C", "2i", 0.0152, 0.4332, 0.1993], ["C", "2i", 0.0775, 0.4381, 0.3504], ["C", "2i", 0.1304, 0.6469, 0.6317], ["C", "2i", 0.1483, 0.4794, 0.2662], ["C", "2i", 0.1889, 0.9686, 0.1803], ["C", "2i", 0.196, 0.6529, 0.7819], ["C", "2i", 0.2434, 0.9841, 0.2642], ["C", "2i", 0.27, 0.8628, 0.0391], ["C", "2i", 0.267, 0.6913, 0.6966], ["C", "2i", 0.2908, 0.1475, 0.5769], ["C", "2i", 0.3374, 0.7012, 0.8502], ["C", "2i", 0.3464, 0.8805, 0.1287], ["C", "2i", 0.3793, 0.1768, 0.7504], ["C", "2i", 0.4093, 0.7186, 0.9968], ["C", "2i", 0.4373, 0.1896, 0.8354], ["C", "2i", 0.4592, 0.9093, 0.2999], ["H", "2i", 0.0332, 0.5778, 0.9183], ["H", "2i", 0.0189, 0.0245, 0.1539], ["H", "2i", 0.0862, 0.829, 0.0417], ["H", "2i", 0.1211, 0.0537, 0.3034], ["H", "2i", 0.1822, 0.4718, 0.4024], ["H", "2i", 0.139, 0.0882, 0.6093], ["H", "2i", 0.21, 0.2349, 0.7249], ["H", "2i", 0.2716, 0.9922, -0.0029], ["H", "2i", 0.3076, 0.5476, 0.251], ["H", "2i", 0.2741, 0.2936, 0.5766], ["H", "2i", 0.2987, 0.1167, 0.5115], ["H", "2i", 0.3093, 0.2592, 0.8728], ["H", "2i", 0.4282, 0.7571, 0.6818], ["H", "2i", 0.4193, 0.2386, 0.0269], ["H", "2i", 0.439, 0.5989, 0.0444], ["H", "2i", 0.5022, 0.7637, 0.8329], ["O", "2i", 0.0891, 0.4703, 0.1187], ["O", "2i", 0.4943, 0.9299, 0.383], ["N", "2i", 0.2694, 0.6705, 0.9283], ["Cl", "2i", 0.221, 0.6996, 0.5261]], "relaxed_in": "r²SCAN+rVV10", "before_relaxation": {"source": "a measured one from the Crystallography Open Database", "space_group": "P-1", "cell": {"a": 5.761, "b": 7.712, "c": 15.781, "alpha": 82.42, "beta": 89.32, "gamma": 85.31}, "sites": [["C", "2i", 0.0105, 0.4327, 0.1991], ["C", "2i", 0.0666, 0.4408, 0.3494], ["C", "2i", 0.1357, 0.644, 0.6329], ["C", "2i", 0.1384, 0.4798, 0.2657], ["C", "2i", 0.1936, 0.9703, 0.1829], ["C", "2i", 0.196, 0.653, 0.7827], ["C", "2i", 0.2501, 0.987, 0.2657], ["C", "2i", 0.266, 0.8591, 0.0418], ["C", "2i", 0.2667, 0.6895, 0.6978], ["C", "2i", 0.2887, 0.1437, 0.5768], ["C", "2i", 0.3351, 0.7023, 0.8514], ["C", "2i", 0.3459, 0.879, 0.1311], ["C", "2i", 0.3811, 0.1764, 0.7499], ["C", "2i", 0.4076, 0.7214, 0.9975], ["C", "2i", 0.442, 0.1914, 0.8343], ["C", "2i", 0.4625, 0.912, 0.3002], ["H", "2i", 0.009, 0.568, 0.9137], ["H", "2i", 0.0482, 0.0219, 0.1603], ["H", "2i", 0.1019, 0.8293, 0.0451], ["H", "2i", 0.1443, 0.0498, 0.2995], ["H", "2i", 0.1551, 0.4718, 0.3947], ["H", "2i", 0.1558, 0.0946, 0.608], ["H", "2i", 0.2348, 0.2261, 0.7274], ["H", "2i", 0.2698, 0.9739, 0.0056], ["H", "2i", 0.2757, 0.5389, 0.2535], ["H", "2i", 0.2798, 0.2708, 0.578], ["H", "2i", 0.2853, 0.1195, 0.5175], ["H", "2i", 0.3346, 0.2514, 0.8686], ["H", "2i", 0.4056, 0.746, 0.6847], ["H", "2i", 0.4476, 0.2309, 0.0263], ["H", "2i", 0.4509, 0.6165, 0.0393], ["H", "2i", 0.4757, 0.7564, 0.8381], ["O", "2i", 0.0878, 0.4696, 0.1181], ["O", "2i", 0.4991, 0.9351, 0.3836], ["N", "2i", 0.2683, 0.6729, 0.9291], ["Cl", "2i", 0.2271, 0.694, 0.5274]]}}, "measured": ["Measured at 100 K: a = 5.761 Å, b = 7.712 Å, c = 15.781 Å, α = 82.42°, β = 89.32° and γ = 85.31° (Yaeghoobi et al., Acta Crystallographica E, 2009; COD 2221810). The relaxed volume is 3.9% smaller. In the measured cell, the relaxed fractional coordinates put every atom but H within 0.07 Å of its measured place, and every H within 0.21 Å. A measured place of H is often rough, above all where it was found with X-rays, which hardly see H and put it too near the atom that it is bonded to."], "notes_on_the_results": {"notes": ["DFT reaches this structure both by itself and after a learned potential has taken the relaxation's first steps. No distortion of lower symmetry was looked for, except any that an order of spins or orbitals brings, so the crystal may be unstable against one.", "The strongest bonds, judged by their lengths, form separate C₁₆H₁₆O₂NCl groups, and the shortest contact between those is H–H at 2.20 Å. Between atoms other than H it is O–Cl at 3.13 Å.", "No moments survive from a start with parallel spins.", "The band gap is direct, at the zone-boundary point k = (0, 0.5, 0). Here k is in the reciprocal axes of the conventional cell."]}, "run_times": {"relaxation_and_ground_state": ["The learned potential PET-MAD, first guess at the structure, which DFT may not use (72 atoms): 45 s on 4 vCPUs (Intel Xeon).", "r²SCAN+rVV10 single point, 2 runs (72 atoms, 18 k-points, spin-polarised): 20 to 22 s each on 16 vCPUs (Intel Xeon).", "r²SCAN+rVV10 relaxation, 4 runs (72 atoms): from 18 s (60 k-points, 2 steps) to 53 s (18 k-points, 13 steps) on 16 vCPUs, summing to 2.3 min.", "r²SCAN+rVV10 single point with band energies, 3 runs (72 atoms, 18 k-points): from 11 s (bands at 30 k-points) to 44 s (bands at 72 k-points) on 16 vCPUs, summing to 83 s.", "Together these used 73 vCPU-minutes."]}}